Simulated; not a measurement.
{"formula": "CaSc3", "space_group": "P-6m2", "property": "magnetic ground state among collinear orders", "method": {"name": "r²SCAN", "program": "dft", "known_error": "On metals with no moment on V to Ni or in an f shell in our tests, it told rightly whether a magnet has a net moment or is an antiferromagnet in 4 of 7, gave moments to 7 of 18 that have no magnetic order, and made weak magnets' moments several times too large. Its competing phases and elements may have used any of our builds. Put on one zero, their energies agreed within 0.13 meV per atom in nine of ten, but about one magnetic run in fifty ended in another state."}, "notes": ["The moments are spins alone, and a site's is that within a sphere whose radius is about 0.4 of its atom's shortest bond.", "A label such as Sc2 counts that element's sites, in the structure's order.", "r²SCAN can give a metal moments that are too large, or that the real one lacks, and can choose the wrong order."], "caution": "Some of these results are doubtful; see the notes after them.", "structure": {"cell": {"a": 3.396, "c": 11.216}, "sites": [["Ca", "1a", 0, 0, 0], ["Sc", "1b", 0, 0, 0.5], ["Sc", "2h", "1/3", "2/3", 0.272]], "relaxed_in": "r²SCAN", "starting_structure": "a calculated one from the Alexandria database"}, "values": {"magnetic_order": "antiferromagnetic", "kind_of_order_is_decided_in_this_method": true, "net_moment_μB_per_formula_unit": 0.0, "site_moments_μB": {"Sc2": [0.41, -0.41]}, "list_of_orders": [{"order": "the ground state's order (spins opposed in none of the Sc2–Sc2 pairs at 3.40 Å, all at 5.18 Å and all at 6.04 Å)", "energy_meV_per_magnetic_atom": -15.2}, {"order": "parallel spins (0.4 μB on Sc)", "energy_meV_per_magnetic_atom": 0}, {"order": "spins opposed in none of the Sc1–Sc2 pairs at 3.25 Å, none of the Sc2–Sc2 pairs at 3.40 Å, none at 5.18 Å and all at 6.04 Å (0.4 μB on Sc)", "energy_meV_per_magnetic_atom": 12.1}]}, "ground_state": {"method": "r²SCAN", "program": "dft", "energy_above_hull_meV_per_atom": 121}, "notes_on_the_results": {"notes": ["By their coarse meshes of k-points, the list's energies can be several meV off.", "Spins are parallel out to 3.40 Å, and opposed in all of the Sc2–Sc2 pairs at 5.12 Å and in none at 5.88 Å. The spins form alternating (001) layers, 5.1 to 6.1 Å apart.", "This is the lowest state found from 11 collinear starts. The list's distances and energies, per magnetic atom, are from rougher runs with fewer k-points, on the structure relaxed from parallel spins. With the two compared states relaxed and with the full k-points, this state lies 17.1 meV per magnetic atom below parallel spins. The list leaves out further states, from +23 up. The atoms that count as magnetic here are 2/3 of the Sc."]}}